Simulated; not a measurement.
{"formula": "Fe6Zn2Al", "space_group": "C2/m", "property": "magnetocrystalline anisotropy and orbital moments", "method": {"name": "r²SCAN with spin–orbit coupling, in the projected form, by second variation, summed by tetrahedra, without the spins' canting", "program": "dft", "known_error": "On 20 ferromagnetic metals in our tests, given their measured structures and orders, it had the measured easy direction for 16 and the anisotropy constant within a factor of two for 10, but another order can reverse its sign. r²SCAN has no unique form for spins that can tilt. On 60 random magnets with small cells, in the DFT code but with smearing, older PAW data and coarser k-meshes, the spin–orbit part in its multicollinear form, which we trust less, differed from the projected form's by a median of 21%, and had the other sign for 6."}, "notes": ["The anisotropy field is 2K/M, the magnetic hardness is √(K/μ₀M²), and the bound on the energy product is for a coercivity as large as that field.", "The anisotropy is for 0 K, and includes the dipolar energy. We haven't tested the orbital moments against measurements.", "An element's sites are numbered as they come in the structure.", "The remaining notes are on the crystal's structure and ground state.", "r²SCAN puts the magnetic metals Cr, Fe and Co too low in energy beside many of their compounds, so one that has been made can seem unstable, most of all where that element is among its competing phases.", "r²SCAN can give a metal moments that are too large, or that the real one lacks, and can choose the wrong order."], "structure": {"cell": {"a": 4.473, "b": 13.023, "c": 4.306, "beta": 117.37}, "sites": [["Fe", "4i", 0.3525, 0, 0.1752], ["Fe", "8j", 0.1586, 0.3325, 0.3336], ["Zn", "4g", 0, 0.1627, 0], ["Al", "2c", 0, 0, 0.5]], "relaxed_in": "r²SCAN", "starting_structure": "a calculated one from the Alexandria database"}, "values": {"anisotropy_constant_MJ_per_m3": 0.071, "anisotropy_energy_meV_per_magnetic_atom": 0.0082, "easy_axis": "b", "hard_axis": "[0.04 0 1]", "direction_is_clear_of_the_k_point_error": true, "anisotropy_field_T": 0.11, "magnetic_hardness_parameter": 0.19, "bound_on_the_energy_product_kJ_per_m3": 131, "spin_magnetisation_T": 1.56, "orbital_moments_μB": {"spins along b": {"Fe1": 0.056, "Fe2": 0.057, "Al": -0.003}, "spins along [1 0 0.45]": {"Fe1": 0.05, "Fe2": 0.052, "Al": -0.001}}}, "ground_state": {"method": "r²SCAN", "program": "dft", "energy_above_hull_meV_per_atom": 99, "magnetic_order": "ferromagnetic"}, "notes_on_the_results": {"notes": ["Spin–orbit coupling is added to the collinear state by second variation. In r²SCAN the spin moments within atomic spheres are Fe1 2.62, Fe2 2.68, Zn −0.08, Al −0.13 μB.", "The easiest direction is b. Spins along [1 0 0.45] cost 0.0082 meV per magnetic atom more, and along [0.04 0 1], the hardest, 0.0396. The barrier between the first two is K = 0.071 MJ/m³, to within about 0.029 from the k-points and how they are summed.", "In meV per magnetic atom, the energy along [1 0 0.45] less that along b is made of −0.0064 from spin–orbit coupling in second variation with smearing, +0.0004 from removing the smearing and +0.0142 from the dipolar fields between the atoms (without a sample's shape). Half the change in each element's spin–orbit energy is Fe +0.0032, Zn −0.0094, Al +0.0001. That splits what two elements cause together equally between them, and would add up to the first part if second order were exact.", "Orbital moments are means over a site's atoms, projected on orthogonalised (Löwdin) atomic orbitals, in second variation, and positive where parallel to the atom's spin.", "The dipolar part is summed over the spin density of the run without spin–orbit coupling. It leaves out each atom's field on itself, taking an atom to be all the points that lie nearest to it. With touching spheres as the atoms, it would be +0.0143 meV per magnetic atom, in place of +0.0142.", "In its projected form, r²SCAN sees the spin density only along the direction that is being tested, so a tilt of the spins away from that direction has no exchange field. Symmetry lets the spins cant when they lie along some of these directions. The projected form leaves out the energy of that canting, which can exceed the whole anisotropy, and reverse its sign.", "The finest k-mesh has 3,000 points. The directions' energies are summed on it by tetrahedra, which have no smearing but converge more slowly with the k-mesh. The density, the spin and orbital moments and the elements' shares have a Gaussian smearing of 0.1 eV. The PAW data and the cutoff, of 561 eV, are the defaults of the DFT code."]}, "run_times": {"this_property": ["r²SCAN single point (9 atoms, 375 k-points, spin-polarised): 32 s on 4 vCPUs (Intel Xeon).", "NumPy and SciPy, dipolar sum over the spin density: 4 s on 4 vCPUs (Intel Xeon).", "r²SCAN single point with force-theorem magnetic anisotropy, continued from the converged state (9 atoms, 375 k-points, 3,000-point k-mesh for the non-self-consistent bands, spin-polarised): 7.2 min on 4 vCPUs (Intel Xeon).", "Together these used 31 vCPU-minutes."]}}